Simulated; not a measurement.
{"formula": "AgHg2AlTe4", "space_group": "I-42m", "property": "surface energy and band edges", "of": {"face": "(1 1 0)", "terminations": ["AgAlTe2, with Te at 2.18 Å beneath it as cut", "Te, with 2 Hg at 0.09 Å beneath it as cut"]}, "method": {"name": "r²SCAN+rVV10 on a slab, with HSE06 for the band edges that are marked so", "program": "dft", "known_error": "In our tests on ten faces, ionisation energies were on average 0.4 eV off in HSE06 and 0.8 in r²SCAN, and up to 1.1 and 1.7 too low (MgO), and seven faces' affinities 0.3 and 0.4 eV off on average, and up to 0.9 and 1.2; the surface energy is untested."}, "notes": ["The cut breaks 3.5 Hg–Te (2.82 Å), 1.8 Ag–Te (2.78 Å) and 1.8 Al–Te (2.63 Å) bonds per nm², for the two new faces together.", "The slab's two sides differ, so its energy and stress are their means, and any pair of numbers is in the order of the terminations.", "The slab is bare and stoichiometric. A learned potential (PET-OMat) chose its cut and starting positions, from which r²SCAN+rVV10 relaxed it, with its middle held. A reconstruction may have been missed.", "The remaining notes are on the crystal's structure and ground state.", "The ground state's two gaps alone don't show whether spin–orbit coupling has inverted the bands.", "r²SCAN+rVV10 puts Cu's and Ag's filled d levels too high, so such a compound's gap is typically 0.6 to 1.1 eV too narrow, and can close.", "With spin–orbit coupling a gap in r²SCAN+rVV10 is usually too narrow, unless the bands are inverted, so it needn't be nearer the real one than the gap without."], "caution": "Some of these results are doubtful; see the notes after them.", "values": {"mean_surface_energy_J_per_m2": 0.35, "ionisation_energy_eV": [5.24, 5.31], "electron_affinity_eV": [4.7, 4.76], "ionisation_energy_hse06_eV": [5.47, 5.55], "electron_affinity_hse06_eV": [4.5, 4.58], "mean_tensile_surface_stress_averaged_over_directions_N_per_m": 0.4, "outer_atoms_move_out_from_slab_middle_A": [{"Ag": -0.6, "Te": 0.26, "Al": -0.59}, {"Te": 0.41}]}, "structure": {"cell": {"a": 6.433, "c": 12.531}, "sites": [["Ag", "2a", 0, 0, 0], ["Hg", "4d", 0, 0.5, 0.25], ["Al", "2b", 0, 0, 0.5], ["Te", "8i", 0.2401, 0.2401, 0.3834]], "relaxed_in": "r²SCAN+rVV10", "starting_structure": "a calculated one from the Alexandria database", "slab": {"atoms": 40, "thickness_A": 22.7, "surface_cell": {"a": 7.74, "b": 7.74, "gamma": 108.0}}}, "ground_state": {"method": "r²SCAN+rVV10", "program": "dft", "energy_above_hull_meV_per_atom": 2, "magnetic_order": "none"}, "notes_on_the_results": {"notes": ["The values leave out spin–orbit coupling, which takes the crystal's gap from 0.54 to 0.33 eV, and can move both band edges. If it inverts the bands, the real face may have states that cross the gap.", "Another cut of this face gives 0.41 J/m²."]}, "run_times": {"this_property": ["The learned potential PET-OMat, first guess at the structure, which DFT may not use (8 atoms): 7 s on 4 vCPUs (Intel Xeon).", "The learned potential PET-OMat, screening and relaxations of candidate slabs, 3 runs (at most 128 atoms): from 62 s (1 face) to 4.3 min (13 faces) on 16 vCPUs, summing to 6.5 min.", "r²SCAN+rVV10 relaxation in a fixed cell, 7 runs (cell with vacuum): from 24 s (16 atoms, 16 k-points, 6 steps) to 1.7 min (48 atoms, 8 k-points, 6 steps) on 16 vCPUs (AMD EPYC), summing to 6.6 min.", "r²SCAN+rVV10 single point, 5 runs: from 18 s (8 atoms, 128 k-points) to 41 s (16 atoms, 60 k-points) on 4 vCPUs (AMD EPYC), summing to 2.4 min.", "r²SCAN+rVV10 single point, 9 runs (cell with vacuum): from 18 s (24 atoms, 9 k-points) to 80 s (48 atoms, 10 k-points) on 16 vCPUs (AMD EPYC), summing to 5.6 min.", "r²SCAN+rVV10 single point with band energies, 3 runs (cell with vacuum): from 34 s (24 atoms, 25 k-points, bands at 16 k-points) to 1.9 min (40 atoms, 16 k-points, bands at 20 k-points) on 16 vCPUs (AMD EPYC), summing to 3.5 min.", "r²SCAN+rVV10 single point with band energies (8 atoms, 75 k-points, bands at 1 k-point): 11 s on 4 vCPUs (AMD EPYC).", "HSE06 single point with band energies (8 atoms, 75 k-points, bands at 2 k-points): 50 s on 16 vCPUs (AMD EPYC).", "HSE06 single point, 4 runs: from 39 s (8 atoms, 75 k-points) to 15 min (24 atoms, 9 k-points, cell with vacuum) on 16 vCPUs (AMD EPYC), summing to 30 min.", "Together these used 14 vCPU-hours.", "These runs were for 4 cuts of its faces together."]}}